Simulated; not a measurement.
{"title": "an adsorbed MoBr taking Br from the terrace, and leaving as MoBr₂, on Mo(110) with 1 Br on the cell's terrace", "sort": "a metal adatom's uptake of a ligand, and its desorption", "process": "chemical etching, by neutral molecules or atoms in a vacuum, with no ions, light or solvent", "equation": "*MoBr + *Br → MoBr₂(g)", "notation": "A star marks an atom or group that is bound to the metal, and (g) one molecule in the gas. The adatom is written with every ligand that touches it, whether or not that also touches the terrace.", "surface": "Mo(110), with one Mo adatom as *MoBr, and 1 further Br on the terrace in each cell (0.9 per nm²). A learned potential relaxed 240 arrangements, and DFT 6 of the lowest that have just those ligands on the adatom, a further Br near it and a whole terrace. The lowest that kept those ligands and the terrace in DFT began the search for paths. But the energies count from a form that r²SCAN+rVV10 puts about 0.12 eV lower. It came from a later check, which compared the minima that DFT had already met with any new ones that a learned potential proposed and DFT relaxed, with the further Br at any distance. Another may be lower still.", "series": [{"series": "A metal's adatom takes a ligand from the terrace and desorbs (the element that it takes: Br; the atoms of that element that it already has: 1; its other ligands, which are O atoms: 0; the atoms of that element on the cell's terrace: 1)", "what_changes": "the metal and its face", "here": "Mo on Mo(110)"}, {"series": "A metal's adatom takes a ligand from the terrace and desorbs (the metal and its face: Mo on Mo(110); the atoms of that element that it already has: 1; its other ligands, which are O atoms: 0; the atoms of that element on the cell's terrace: 1)", "what_changes": "the element that it takes", "here": "Br"}, {"series": "A metal's adatom takes a ligand from the terrace and desorbs (the metal and its face: Mo on Mo(110); the element that it takes: Br; its other ligands, which are O atoms: 0; the atoms of that element on the cell's terrace: 1)", "what_changes": "the atoms of that element that it already has", "here": 1}, {"series": "A metal's adatom takes a ligand from the terrace and desorbs (the metal and its face: Mo on Mo(110); the element that it takes: Br; the atoms of that element that it already has: 1; its other ligands, which are O atoms: 0)", "what_changes": "the atoms of that element on the cell's terrace", "here": 1}], "method": {"slab": "The slab was cut from the bulk crystal, with 4 atomic layers. The lowest 2 are held at the bulk's places. For this record DFT relaxed all but the 32 held atoms of the slab's 67 (Mo₆₅Br₂), in a periodic cell of 10.89 by 10.89 Å at 109° (1.12 nm²) that is 22.5 Å high.", "dft": "Plane-wave PAW DFT, with a cutoff of 510 eV (around which the plane waves fade out), a 3×3 mesh of k-points centred on Γ, Gaussian smearing of 0.2 eV and a dipole correction. Each gas is one molecule in a box, at the same cutoff. Structures were converged on r²SCAN+rVV10's own forces, to 0.03 eV/Å unless a doubt says otherwise, by our optimiser, in which a learned potential only chooses the next point. Each energy is then a single point with a search for lower electronic states, magnetic ones included. The values in rev-vdW-DF2 and RPBE are such single points on r²SCAN+rVV10's structures, and not those methods' own minima or saddles. RPBE has no dispersion term, so can put a state that dispersion binds, as it does a large adsorbed molecule, far too high.", "search": "Paths were searched with the potential PET-MAD (PET-MAD-S 1.6, learned from r²SCAN without spin), with D3(BJ) added. From 2 choices of reacting atoms it relaxed 240 poses with the bonds half made, tried to climb from 0 of them to saddles, and drove the bonds from 78 other starts, and found 0 paths. The choices were of these sorts: with Br pulled along the terrace; with Br pulled off the terrace. A path, or another reaction altogether, may exist. Beside those counts, a second search from 20 new starts, with another learned potential, offered DFT no further path.", "zero_point_terms": "They are harmonic, from the vibrations of 8 atoms at and around the reacting bonds, with all the others held."}, "known_errors": ["This sort of step hasn't been checked against measurements. In a related check of 14 measured bonds of H, O, Cl and I atoms to metals, r²SCAN+rVV10 overbound by a mean 12% (28% in the four with a halogen), where RPBE erred by 5%.", "In 25 such steps whose site and path were searched again, from other seeds and harder, the barrier moved by a mean 0.09 eV (16%). It fell by 0.1 to 0.2 eV in four, and rose by 0.1 to 0.5 eV in six. ", "Energies are electronic ones, extrapolated to no smearing, with no zero-point, thermal or entropy terms and no spin–orbit coupling. They hold for this slab and coverage, and the slab's size wasn't varied for this case.", "The adatom stands for one that a step edge, an ion or earlier etching has supplied, and the cost of making it isn't included. Real metals often etch through a thicker reacted layer, or as dimers and trimers, which weren't calculated."], "doubts": ["The leaving molecule has an open shell, for which semilocal DFT without spin–orbit coupling is less sure. That bears only on the energies to the gas.", "Some of these results are doubtful; see the notes after them."], "reacting_bonds": {"mechanism_searched": "The adatom binds one more Br, which may also stay bound to the terrace. The path ends at the adsorbed MoBr₂, if that has a minimum, and the desorption is then given only as an energy.", "bonds_to_form": ["Mo65–Br67"], "bonds_free_to_break_or_stay": ["Mo60–Br67", "Mo59–Br67", "Mo55–Br67"]}, "outcome": "No path for this step was found, so the barrier is unknown. The search ended thus: “The search with the potential found no path.” The product is the lowest that a separate search with the potential found, relaxed by DFT.", "values": [{"quantity": "barrier", "definition": "No path was found.", "eV": null}, {"quantity": "reaction energy", "definition": "The energy of the products apart less that of the surface before the step. It's negative where the step releases energy.", "eV": {"r²SCAN+rVV10": 6.06, "rev-vdW-DF2": 6.34, "RPBE": 4.73}, "agreement": "The slab's 2 methods with dispersion agree on the sign, and span 0.28 eV, or 5% of r²SCAN+rVV10's value. RPBE, without dispersion, has the same sign as r²SCAN+rVV10.", "zero_point_term_to_add_eV": {"r²SCAN+rVV10": -0.03}}, {"quantity": "reaction energy to the lowest adsorbed product found", "definition": "The energy of the lowest adsorbed product of a separate search, to which no path was calculated, less that of the surface before the step. In it the adatom is on 3 terrace atoms, and has Br at 2.63 Å (on 3 terrace atoms) and Br at 2.71 Å (on 3 terrace atoms).", "eV": {"r²SCAN+rVV10": 0.14, "rev-vdW-DF2": 0.17, "RPBE": 0.3}, "agreement": "The slab's 2 methods with dispersion agree on the sign, and span 0.03 eV, or 21% of r²SCAN+rVV10's value. RPBE, without dispersion, has the same sign as r²SCAN+rVV10."}, {"quantity": "desorption energy from the lowest adsorbed product found", "definition": "The energy of the products apart less that of this adsorbed product. No barrier to it was searched for.", "eV": {"r²SCAN+rVV10": 5.92, "rev-vdW-DF2": 6.18, "RPBE": 4.42}, "agreement": "The slab's 2 methods with dispersion agree on the sign, and span 0.26 eV, or 4% of r²SCAN+rVV10's value. RPBE, without dispersion, has the same sign as r²SCAN+rVV10."}], "states": {"about": "All of these are r²SCAN+rVV10's, unless a key names another method. An atom's number is its place in the cell, and a bonded neighbour is any atom within about 1.3 times the sum of the covalent radii, which at a saddle can be a mere contact. Energies count from the surface before the step, with any arriving gas far away. Atoms' moments are Hirshfeld's. Where a molecule has no bound empty level, its LUMO is a state of its box. A d band's centre is taken from 10 eV below the Fermi level to 5 eV above. The dipole is the whole cell's, and is positive where its positive end is on top.", "in_order": [{"state": "the surface before the step", "is": "a minimum", "energy_eV": 0.0, "lengths_Å": {"Mo65–Br67": 5.4, "Mo60–Br67": 2.7, "Mo59–Br67": 2.65, "Mo55–Br67": 2.7}, "bonded_neighbours_Å": {"Mo55": "10 Mo at 2.66 to 3.16, Br67 2.70", "Mo59": "Br67 2.65, 10 Mo at 2.67 to 3.17", "Mo60": "10 Mo at 2.66 to 3.15, Br67 2.70", "Mo65": "Mo52 2.41, Mo53 2.41, Mo49 2.60, Mo56 3.01, Br66 2.67", "Br67": "Mo59 2.65, Mo60 2.70, Mo55 2.70"}, "bader_charges_e": {"Mo55": 0.08, "Mo59": 0.12, "Mo60": 0.08, "Mo65": 0.15, "Br67": -0.56}, "work_function_eV": 4.42, "d_band_centres_from_the_fermi_level_eV": {"Mo55": -0.41, "Mo59": -0.41, "Mo60": -0.41, "Mo65": -0.05}, "dipole_e_Å": 0.25}, {"state": "the surface after the step", "is": "a minimum", "bonded_neighbours_Å": {"Mo55": "10 Mo at 2.65 to 3.14", "Mo59": "10 Mo at 2.65 to 3.14", "Mo60": "10 Mo at 2.65 to 3.14"}, "bader_charges_e": {"Mo55": -0.07, "Mo59": -0.07, "Mo60": -0.07}, "work_function_eV": 4.74, "dipole_e_Å": 0.08}, {"state": "the leaving gas", "is": "a molecule of MoBr₂", "lengths_Å": {"Mo65–Br67": 2.41}, "bonded_neighbours_Å": {"Mo65": "Br66 2.41, Br67 2.41", "Br67": "Mo65 2.41"}, "bader_charges_e": {"Mo65": 1.01, "Br67": -0.51}, "moments_muB": {"molecule": 4.0, "Mo65": 3.8}, "homo_lumo_gap_eV": {"r²SCAN+rVV10": 1.14}}]}, "structures": {"about": "Positions in Å of the reacting groups and the atoms that hold them, with the vacuum along +z. The minima and saddles are r²SCAN+rVV10's. The slab is periodic in its plane, so two bonded atoms may be printed a cell apart.", "the surface before the step": "Mo49 3.60 5.15 12.73; Mo52 4.54 2.57 12.62; Mo53 6.35 5.13 12.62; Mo55 8.14 0.04 12.62; Mo56 7.21 2.60 12.67; Mo59 10.96 -0.05 12.63; Mo60 9.93 2.58 12.62; Mo65 5.21 4.02 14.43; Br66 3.16 5.47 15.32; Br67 9.62 0.90 14.71", "the surface after the step": "Mo49 3.63 5.13 12.59; Mo52 0.91 12.83 12.59; Mo53 2.72 15.40 12.59; Mo55 4.54 10.27 12.59; Mo56 3.63 12.84 12.59; Mo59 7.26 10.27 12.59; Mo60 6.35 12.84 12.59"}, "notes_on_the_results": {"doubts": ["Another form of this site rearranged as DFT relaxed it, and ended 0.23 eV below the one from which the first paths were sought."]}, "run_times": ["search for an adatom's site with the learned potential PET-MAD and D3(BJ), 2 runs (67 atoms): 386 to 426 s each on 16 vCPUs (AMD EPYC).", "r²SCAN+rVV10 relaxation, with the learned potential PET-MAD choosing the steps, 12 runs (64 to 67 atoms): 85 to 391 s each on 16 vCPUs (AMD EPYC, AMD EPYC 9755, Intel Xeon).", "r²SCAN+rVV10 single point, with a search for lower electronic states, 12 runs (64 to 67 atoms): 433 to 1,167 s each on 16 vCPUs (AMD EPYC, AMD EPYC 9755, Intel Xeon).", "r²SCAN+rVV10 relaxations of a molecule in the DFT code, from several shapes and spins (3 atoms): 1,480 s on 8 vCPUs (AMD EPYC).", "search for the step's paths with the learned potential PET-MAD and D3(BJ), 2 runs (67 atoms): 907 to 2,358 s each on 16 vCPUs (AMD EPYC, Intel Xeon).", "starts for a second search with the learned potential PET-MAD and D3(BJ), 2 runs (67 atoms): 129 to 294 s each on 8 vCPUs (AMD EPYC).", "searches for saddles and their ends with a learned potential, and not DFT, 2 runs (67 atoms): 29 to 102 s each on one shared H100.", "search for the lowest product with the learned potential PET-MAD and D3(BJ) (67 atoms): 100 s on 16 vCPUs (Intel Xeon).", "r²SCAN+rVV10 relaxation of a molecule in the DFT code, with the learned potential PET-MAD choosing the steps, 2 runs (3 atoms): 64 to 129 s each on 8 vCPUs (AMD EPYC, Intel Xeon).", "r²SCAN+rVV10 single point of a molecule in the DFT code, with a search for lower electronic states, 2 runs (3 atoms): 24 s each on 8 vCPUs (AMD EPYC).", "rev-vdW-DF2 single point of a molecule in the DFT code, with a search for lower electronic states (3 atoms): 33 s on 8 vCPUs (Intel Xeon).", "RPBE single point of a molecule in the DFT code, with a search for lower electronic states (3 atoms): 16 s on 8 vCPUs (Intel Xeon).", "rev-vdW-DF2 single point, with a search for lower electronic states, 3 runs (64 to 67 atoms): 348 to 750 s each on 16 vCPUs (AMD EPYC 9755, Intel Xeon).", "RPBE single point, with a search for lower electronic states, 3 runs (64 to 67 atoms): 245 to 458 s each on 16 vCPUs (AMD EPYC, AMD EPYC 9755).", "r²SCAN+rVV10 force constants by finite differences in the DFT code, 2 runs (64 to 67 atoms): 1,484 to 2,552 s each on 16 vCPUs (AMD EPYC 9755, Intel Xeon).", "r²SCAN+rVV10 force constants by finite differences in the DFT code (3 atoms): 136 s on 8 vCPUs (Intel Xeon)."]}